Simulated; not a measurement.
{"formula": "TiO2", "space_group": "P4_2/mnm", "property": "point defect", "of": {"defect": "Ir on Ti's site"}, "method": {"name": "DD-RSH-CAM supercell at one k-point, with the atoms relaxed from where r²SCAN left them after a search in PBEsol, and corrected for its size, with r²SCAN's changes of energy in a larger supercell of 192 atoms", "program": "VASP 6.6.1, with our DFT code for the band gap and the permittivities, and pydefect 0.10.1 for the correction", "known_error": "Only four levels of V to Ni in semiconductors were checked, which were 0.5 eV from measured ones on average and up to 1.2; those tests had no larger supercell, no relaxation in the hybrid and no 4d or 5d guest. This method failed a later check on impurities of many sorts, though it would have passed without the cases in Ge. It missed 6 of 24 measured levels, and we allowed at most a fifth. With each missed one put at a band edge, it was off by 19% of the gap on average, and a guess of mid-gap by 28%. That leaves out 82 more, which it hadn't settled or hadn't been run for. Of the 17 in hosts other than Ge it missed 3, and was off by 14%, against that guess's 25%."}, "notes": ["Charges from +3 to −3 were calculated, in a supercell of 78 atoms whose images lie 9.7 Å apart. There, at one mean-value k-point, away from Γ, VASP relaxed 30 defect structures with PBEsol, and then, with r²SCAN, the best at each charge that the defect held. A relaxation stops, often at its first step in the second functional, once it is predicted to gain under 4 meV more in the first or 8 meV in the second, and that gain is counted. One that runs out of steps may have up to 50 meV left. The size correction (after Kumagai and Oba) uses a static permittivity of over 200.", "Where Ir has a partly filled d or f shell, its levels are less sure, since its starting structures and spins come from semilocal functionals, and a hybrid too can misplace such a shell.", "Spin–orbit coupling is left out, though it is strong in the 5d shell of Ir, so any level or spin that involves that shell is less sure.", "The remaining notes are on the crystal's structure and ground state.", "A real form can lie above another if it is made at high pressure or temperature. DFT can also misrank two forms, as r²SCAN puts rutile above anatase, and hcp Co above bcc.", "The gap in r²SCAN is typically 20 to 30% too narrow, by our tests."], "caution": "Some of these results are doubtful; see the notes after them.", "values": {"host_band_gap_eV": 4.07, "stable_charges": [3, 2, 1, 0, -1], "further_charges_may_be_stable": true, "transition_levels": [{"charges": "+3/+2", "above_valence_band_eV": 0.66, "below_conduction_band_eV": 3.41}, {"charges": "+2/+1", "above_valence_band_eV": 1.06, "below_conduction_band_eV": 3.01}, {"charges": "+1/0", "above_valence_band_eV": 1.6, "below_conduction_band_eV": 2.47}, {"charges": "0/-1", "above_valence_band_eV": 2.08, "below_conduction_band_eV": 1.99}], "capture_of_a_carrier": {"charge_before": -1, "captures": "hole", "zero_phonon_line_eV": 2.08, "relaxation_energy_eV": 0.69, "mean_phonon_energy_meV": 88, "huang_rhys_factor": 7.8, "classical_barrier_to_nonradiative_capture_eV": 0.69, "emission_peak_if_radiative_eV": 1.38, "emission_width_at_300_K_eV": 0.6}}, "structure": {"cell": {"a": 4.597, "c": 2.954}, "sites": [["Ti", "2a", 0, 0, 0], ["O", "4f", 0.3046, 0.3046, 0]], "relaxed_in": "r²SCAN", "starting_structure": "a measured one from the Crystallography Open Database"}, "ground_state": {"method": "r²SCAN", "program": "our DFT code", "energy_above_hull_meV_per_atom": 14, "magnetic_order": "none"}, "notes_on_the_results": {"notes": ["VASP then relaxed the perfect cell and five of the defect's structures in DD-RSH-CAM, on the same lattice. The perfect cell's atoms moved by up to 0.01 Å, which gained 0.06 eV, and the defect's structures were given the same moves beforehand. The valence-band top is the perfect cell's highest level, moved by r²SCAN's step from its k-point to the true top. The gap of 4.07 eV is DD-RSH-CAM's by our DFT code on r²SCAN's structure, plus the 0.02 eV by which relaxing widened it at the cell's k-point. DD-RSH-CAM's share of exact exchange falls from 100% at short range to 14% at long range, which is the inverse of the crystal's electronic permittivity, and is half way between at 0.3 Å. Where a band edge is made of d levels whose shell isn't full, DD-RSH-CAM's gap can be far too wide: by 1 to 3 eV in the monoxides from MnO to NiO (Liu et al., 2020, J. Phys.: Condens. Matter 32, 015502). In our tests it is 0.7 eV too wide in TiO₂, whose shell is empty, and in LiCoO₂, whose cobalt has no moment, it is 6.5 eV where HSE06 gives 4.2.", "With r²SCAN, VASP also relaxed the states that are stable or nearly so in a larger supercell, of 192 atoms whose images lie 13.0 Å apart, and corrected them likewise. That changed their energies by +0.27 eV at +3, +0.11 eV at +2, +0.03 eV at +1, −0.01 eV at 0 and +0.02 eV at −1. DD-RSH-CAM wasn't run in that cell, and its energies at those charges are given the same changes. A still larger cell might move a level by up to as much again, either way.", "As the Fermi level rises through the gap, the defect's charge goes from +3 to +2, then +1, then 0, then −1. (+3/+2) lies 0.66 eV above the valence-band top and 3.41 eV below the conduction-band bottom. (+2/+1) lies 1.06 eV above the valence-band top and 3.01 eV below the conduction-band bottom. (+1/0) lies 1.60 eV above the valence-band top and 2.47 eV below the conduction-band bottom. (0/−1) lies 2.08 eV above the valence-band top and 1.99 eV below the conduction-band bottom.", "Counting from the valence-band top, the study from r²SCAN's energies, in HSE06's gap of 3.4 eV, has (+3/+2) at 0.56 eV; (+2/+1) at 1.03 eV; (+1/0) at 1.53 eV; (0/−1) at 1.82 eV. That puts (+3/+2) 2.82 eV, (+2/+1) 2.36 eV, (+1/0) 1.85 eV and (0/−1) 1.56 eV below HSE06's conduction-band bottom.", "At a charge of −1, it has 6 O at 2.04 Å, where Ti had 6 O at 1.94 to 1.99 Å. At a charge of 0, with one unpaired electron and 72% of the atoms' spin on one Ir, it has 6 O at 1.97 to 2.03 Å, where Ti had 6 O at 1.94 to 1.99 Å. At a charge of +1, with two unpaired electrons and 62% of the atoms' spin on one Ir, it has 6 O at 1.92 to 1.98 Å, where Ti had 6 O at 1.94 to 1.99 Å. At a charge of +2, with three unpaired electrons and 53% of the atoms' spin on one Ir, it has 6 O at 1.90 to 1.98 Å, where Ti had 6 O at 1.94 to 1.99 Å. At a charge of +3, with two unpaired electrons and 56% of the atoms' spin on one Ir and one O, it has 6 O at 1.89 to 1.98 Å, where Ti had 6 O at 1.94 to 1.99 Å.", "The defect's own relaxation in DD-RSH-CAM gained 0.36 eV at +3, 0.05 eV at +2, 0.01 eV at +1, 0.01 eV at 0 and 0.03 eV at −1.", "At a charge of −1 the defect can capture a hole from the valence-band top, which frees 2.08 eV. The atoms then move, by 0.9 amu^½ Å in mass-weighted distance, and give 0.69 eV to phonons, so the emission peaks at 1.38 eV. Of that relaxation, 0.29 eV is the correction for the cell's size, mostly for the ions' polarisation beyond it. The motion and its forces are only those within the cell. By the forces that set off that motion, the phonons' mean energy is 88 meV, and so the Huang–Rhys factor is 7.8. That makes the band 0.58 eV wide at half its height in the cold, and 0.60 eV at 300 K. The two states' parabolas cross 0.69 eV up, which is the classical barrier to capture without light. Any error in DD-RSH-CAM's gap passes into these energies. Stiff modes rule the phonons' mean energy, so the Huang–Rhys factor is a lower bound. This isn't the light of a transition within Ir's own d or f shells, which wasn't calculated. This hybrid's light wasn't checked against measurement.", "No charge more positive than +3 was calculated, though it may reach one, so a level may be missing. Each charge's spin was chosen at a k-point that splits degenerate levels, and in PBEsol unless another came close there, so a higher one may be the true one. Only the nearest neighbours are listed, so longer bonds may be left out.", "In r²SCAN another spin lay about as low at a charge of +3. The hybrid may not have been run with that spin, so such a charge may be more stable than it seems here.", "The functionals r²SCAN, HSE06 and DD-RSH-CAM agree that this defect can turn positive (a donor level) or negative (an acceptor level), and that it is stable at a charge of +3, +2, +1, 0 and −1. A level counts here however deep it is, and needn't dope the crystal. Further charges may be stable in r²SCAN and DD-RSH-CAM. Of the levels that can be compared, (+3/+2) differs most: r²SCAN, HSE06 and DD-RSH-CAM put it 17%, 8% and 16% of the way up their gaps, and differ by 9% of the gap. These results aren't independent: each hybrid starts from r²SCAN's structures and spins and tries no other charge, and r²SCAN takes HSE06's band edges.", "Across a series of dopants on Ti's site in this crystal, r²SCAN, HSE06 and DD-RSH-CAM mostly agree on the trend of the levels that all three give as values. Among 10 dopants, 41 pairs of those levels have the same charges and lie at least 5% of the gap apart in some functional, and all three put 37 of these pairs in the same order. That leaves out any level that one of them doesn't settle, on which they may agree less. On whether a dopant can turn positive, negative, both or neither anywhere in the gap, they agree for 12 of the 13 whose stable charges all three give.", "The remaining notes are on the crystal's structure and ground state.", "The crystal lies 14 meV per atom above another structure of this formula, a measured one (COD 7206075) in space group I4_1/amd."]}, "run_times": {"this_property": ["Our DFT code, r²SCAN DFPT permittivity and Born charges with their ground state (6 atoms, 216 k-points, further k-points of its own for the field's response): 11 s on 4 vCPUs (AMD EPYC).", "Our DFT code, RPA@r²SCAN dielectric matrix at one q-point with its ground state (6 atoms, 8 k-points, 560 empty bands, 150 eV screening cutoff): 6 s on 4 vCPUs (AMD EPYC).", "Our DFT code, DD-RSH-CAM single point (6 atoms, 200 k-points): 11 s on 16 vCPUs (AMD EPYC).", "Our DFT code, DD-RSH-CAM's screened stand-in single point with band energies (6 atoms, 200 k-points, bands at 3 k-points): 23 s on 16 vCPUs (AMD EPYC).", "Our DFT code, r²SCAN single point (6 atoms, 144 k-points): 5 s on 4 vCPUs (AMD EPYC).", "Our DFT code, HSE06 single point with band energies (6 atoms, 200 k-points, bands at 3 k-points): 17 s on 16 vCPUs (AMD EPYC).", "Our DFT code, r²SCAN single point with band energies (6 atoms, 490 k-points, bands at 4 k-points): 9 s on 4 vCPUs (Intel Xeon).", "Our DFT code, r²SCAN DFPT Γ-point phonons, permittivity and Born charges with their ground state (6 atoms, 216 k-points, further k-points of its own for the field's response): 23 s on 4 vCPUs (AMD EPYC).", "Our DFT code, r²SCAN DFPT Γ-point phonons with their ground state (6 atoms, 882 k-points): 14 s on 16 vCPUs (AMD EPYC).", "pydefect, finite-size charge corrections, 42 runs: 2 to 3 s each on 4 vCPUs, summing to 98 s.", "Its runs, timed or not, include those on the perfect crystal, and the semilocal search for the defect's structures."]}}